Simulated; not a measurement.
{"formula": "Hf2Pd2Al", "space_group": "P4/mbm", "property": "orbital make-up of the electronic states", "method": {"name": "r²SCAN, with Löwdin's projections of the states", "program": "our DFT code", "known_error": "In our tests on 61 crystals, our DFT code and VASP agreed within 0.05 eV on a centre and 1 point on a share nine times in ten, but another choice of orbitals often changes a share by 10 to 60% of itself, and typically moves a centre by 0.1 eV, or by 0.3 for an early metal's d and 0.7 for a metal's p."}, "notes": ["Our DFT code projects the states on free atoms' orbitals, made orthogonal by Löwdin's method, and our own script averages over energy, so counts and shares are approximate.", "A shell's centre is the mean energy of the middle 80% of its filled states, over all its element's atoms, and its marks are the means around their 10% and 90% points. Its count includes its share of the bonds, so a formally empty shell has one too.", "Energies are from the Fermi level, and states are counted down to −12 eV, or −17 for Hf 5d and Al 3p. A shell may have gaps between its marks, so its centre is a mean and needn't be a level. Weight in a distant band can pull a mark far out, and the centre too.", "Densities of states are of both spins, and are converged to about 5%, except beside narrow peaks and in dips. Those at the Fermi level are averaged over about 0.1 eV, so beside a steep edge they take in its tail.", "The rest of the states lies in shells that aren't named, such as most elements' outer s, or in no orbital, as between the atoms. Most metals' empty p shells aren't projected on, so their neighbours' counts and shares take in part of that weight.", "These states are calculated without spin–orbit coupling, which would split Hf 5d."], "structure": {"cell": {"a": 7.331, "c": 3.377}, "sites": [["Hf", "4g", 0.1705, 0.6705, 0], ["Pd", "4h", 0.3689, 0.8689, 0.5], ["Al", "2b", 0, 0, 0.5]], "relaxed_in": "r²SCAN", "starting_structure": "a calculated one from the Alexandria database"}, "values": {"filled_shells": {"Hf 5d": {"electrons_per_atom": 2.9, "centre_eV": -2.68, "lower_mark_eV": -5.5, "upper_mark_eV": -0.3}, "Pd 4d": {"electrons_per_atom": 9.1, "centre_eV": -4.22, "lower_mark_eV": -5.4, "upper_mark_eV": -2.7}, "Al 3p": {"electrons_per_atom": 2.4, "centre_eV": -2.72, "lower_mark_eV": -5.8, "upper_mark_eV": -0.5}}, "states_at_the_fermi_level_per_eV_per_atom": 0.52, "mean_states_per_eV_per_atom_in_ranges_from_the_fermi_level": {"−1.5 to 0 eV": 0.58, "−0.3 to 0 eV": 0.63, "0 to 0.3 eV": 0.43, "0 to 1.5 eV": 0.54}, "shares_at_the_fermi_level_percent": {"Hf 5d": 58, "Al 3p": 13, "Pd 4d": 11, "the rest": 19}, "states_at_the_fermi_level_per_eV_per_atom_of_its_element": {"Hf 5d": 0.75, "Pd 4d": 0.14, "Al 3p": 0.33}}, "ground_state": {"method": "r²SCAN", "program": "our DFT code", "energy_above_hull_meV_per_atom": 64, "magnetic_order": "none"}, "notes_on_the_results": {"notes": ["Within 1.5 eV of the Fermi level the density of states, per eV and atom and averaged over about 0.1 eV, is highest (0.96) at +1.25 eV. Within 1.5 eV of the Fermi level it is lowest (0.35) at +0.80 eV."]}, "run_times": {"this_property": ["Our DFT code, r²SCAN single point with density of states (10 atoms, 275 k-points, 1,539-point k-mesh for the density of states): 14 s on 16 vCPUs (AMD EPYC)."]}}